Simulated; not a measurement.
{"formula": "Na14Cd2O9", "space_group": "P-3", "property": "point defect", "of": {"defect": "Cd on Na's site", "site": ["Na", "6g", 0.0411, 0.3583, 0.0922]}, "method": {"name": "r²SCAN supercell at one k-point, searched from several starting structures in PBEsol, relaxed in VASP, given its energies by single points in our DFT code, corrected for its size, and set against HSE06's band edges", "program": "VASP 6.6.1 for the supercells' structures, with our DFT code for their energies, our DFT code for the band edges and the permittivity, and pydefect 0.10.1 for the correction", "known_error": "This sort of defect wasn't checked systematically, but donors' levels deeper than 0.1 eV were 0.4 eV from measured ones on average, and anion vacancies' 0.6 eV; formation energies were 0.5 eV off for Schottky and Frenkel pairs, nearly all in halides, and a like calculation of neutral oxygen vacancies was 0.8 eV off. All those tests but the oxygen vacancies' had VASP's energies for the supercells, and not our DFT code's. The cells weren't relaxed again in our DFT code, which would usually change the energies only slightly."}, "notes": ["The remaining notes are on the crystal's structure and ground state.", "The gap of an oxide of Zn, Cd, In or tetravalent Sn in r²SCAN is often half the real one."], "caution": "Some of these results are doubtful; see the notes after them.", "values": {"host_band_gap_eV": 2.89, "stable_charges": [1, 0], "transition_levels": [{"charges": "+1/0", "above_valence_band_eV": 2.79, "below_conduction_band_eV": 0.09, "kind": "shallow donor"}], "formation_energy_with_fermi_level_at_valence_band_top_eV": {"+1": -1.74, "0": 1.06, "-1": 4.37}, "formation_energy_with_fermi_level_in_mid_gap_eV": -0.29, "growth_for_these_energies": {"favours_the_defect": "most", "chemical_potentials_from_elements_at_0_K_eV": {"Cd": 0.0, "Na": -0.6}, "in_equilibrium_with": ["elemental Cd", "solid Na₂O from the Materials Project", "solid Na₆CdO₄ from Alexandria"]}, "opposite_growth": {"chemical_potentials_from_elements_at_0_K_eV": {"Cd": -1.76, "Na": -1.48}, "in_equilibrium_with": ["O₂ gas at 1000 K and 1 bar", "solid Na₂O from the Materials Project", "solid Na₆CdO₄ from Alexandria"], "adds_to_formation_energy_eV": 0.88}}, "structure": {"cell": {"a": 6.728, "c": 9.374}, "sites": [["Na", "2c", 0, 0, 0.2539], ["Na", "6g", 0.0411, 0.3583, 0.0922], ["Na", "6g", 0.0609, 0.6867, 0.4094], ["Cd", "2d", "1/3", "2/3", 0.7403], ["O", "1a", 0, 0, 0], ["O", "2d", "1/3", "2/3", 0.9753], ["O", "6g", 0.0388, 0.6947, 0.6598]], "relaxed_in": "r²SCAN", "starting_structure": "a calculated one from the Materials Project"}, "ground_state": {"method": "r²SCAN", "program": "our DFT code", "energy_above_hull_meV_per_atom": 2, "magnetic_order": "none"}, "notes_on_the_results": {"notes": ["Charges from +1 to −1 were calculated, in a supercell of 75 atoms whose images lie 11.5 Å apart. There, at one mean-value k-point, away from Γ, VASP relaxed 13 defect structures with PBEsol, and then, with r²SCAN, the best at each charge that the defect held. A relaxation stops, often at its first step in the second functional, once it is predicted to gain under 4 meV more in the first or 8 meV in the second, and that gain is counted. One that runs out of steps may have up to 50 meV left. The size correction (after Kumagai and Oba) uses a static permittivity of 6.6 to 7.7 by axis. Of three sites it is on the one that is lowest at a charge of +1, by 0.03 and 0.15 eV in PBEsol. Its other charges were started only there, and on another site its levels may differ.", "Aligned by the mean electrostatic potential, HSE06's valence-band top lies 0.69 eV below r²SCAN's, and its conduction-band bottom 0.19 eV above r²SCAN's, whose gap is 2.00 eV with the supercell's settings. Unless it is said below, a deep level stays put while those edges move, so its depth changes by that edge's shift.", "The formation energies and levels are from single points in our DFT code with r²SCAN, at the same k-point, on the structures that VASP relaxed: the perfect cell's and the defect's at charges of +1, 0 and −1. The elements' energies are our DFT code's too, as the chemical potentials are. The structures, the spins, the orbitals that decide which states count and the band masses are VASP's. So are r²SCAN's own gap and band edges above.", "The level (+1/0) is shallow: no deeper state of its electron was found by a search that began in PBEsol, and a hydrogen-like model with a calculated band mass of 0.36 free-electron masses binds it by roughly 0.091 eV. No negative state was found to be stable in the gap (though the crossing (+1/−1) lies only 0.16 eV inside the conduction band).", "At a charge of +1, it has 4 O at 2.21 to 2.38 Å and 1 Na at 2.84 Å, where Na had 4 O at 2.30 to 2.52 Å and 1 Na at 2.74 Å.", "At a charge of −1 it or the atoms near it can rearrange, but the best such structure that was found misses being stable by 0.42 eV where it comes nearest: it has 3 O at 2.33 to 2.66 Å and 1 Na at 2.82 Å, where Na had 4 O at 2.30 to 2.52 Å and 1 Na at 2.74 Å (of which 1 O is now 2.93 Å away), and lies 0.3 Å off the site.", "These energies put the crystal 2 meV per atom above its competing phases of other formulas, which is within the functional's error, so it is taken as level with them, which narrows the chemical potentials' range or fixes them.", "At a charge of −1 the extra electrons spread widely from each of the search's usual starting structures that settled in PBEsol, whose conduction band lies too low. So four distorted starting structures were relaxed again at a k-point where that band lies 0.67 eV higher. The lowest structure that kept those electrons localised was relaxed in r²SCAN at the usual k-point, and kept them there too.", "O₂ is taken as no richer than at 1000 K and 1 bar, and all else is at 0 K. With the Fermi level less than 1.74 eV above the valence-band top its energy is below zero, so it would form until it had pushed the Fermi level back.", "Only the nearest neighbours are listed, so longer bonds may be left out. HSE06 often makes so wide a gap too narrow, by a few tenths of an eV or, in the widest, by over 2 eV, so levels may lie further from one edge or both than is given, and one just inside the true gap may be missed. The edges' error also passes into the formation energies of charged states, and of those with a shallow or localised carrier."]}, "run_times": {"this_property": ["Our DFT code, r²SCAN single point (25 atoms, 24 k-points): 13 s on 4 vCPUs (AMD EPYC).", "Our DFT code, HSE06 single point (25 atoms, 24 k-points): 55 s on 16 vCPUs (AMD EPYC).", "Our DFT code, r²SCAN single point with band energies (25 atoms, 48 k-points, bands at 4 k-points): 16 s on 4 vCPUs (AMD EPYC).", "Our DFT code, r²SCAN DFPT Γ-point phonons, permittivity and Born charges with their ground state (25 atoms, 48 k-points, further k-points of its own for the field's response): 73 s on 16 vCPUs (AMD EPYC).", "pydefect, finite-size charge corrections, 13 runs: 2 to 4 s each on 4 vCPUs (AMD EPYC), summing to 38 s.", "Our DFT code, r²SCAN single point, 4 runs (75 atoms, 1 k-point): from 22 s to 52 s (spin-polarised) on 4 vCPUs (Intel Xeon), summing to 2.0 min.", "Its runs, timed or not, include those on the perfect crystal, and any on an element, but not those behind its hull of competing phases."]}}